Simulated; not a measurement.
{"property": "capture of carriers at a defect's level", "host": "SiGe, ordered as zinc blende (the real alloy is random)", "formula": "SiGe", "space_group": "F-43m", "defect": "a vacancy of Ge next to an interstitial O", "symbol": "v_Ge–O_i", "level": "(-1/-2)", "series": ["Capture at the levels of v_Ge–O_i in SiGe, ordered as zinc blende (the real alloy is random)", "Capture at the (-1/-2) level of v_Ge in SiGe, ordered as zinc blende (the real alloy is random), alone and with a neighbouring defect", "Capture at the (-1/-2) level of O_i in SiGe, ordered as zinc blende (the real alloy is random), alone and with a neighbouring defect"], "method": "Every value is calculated by DFT, and not measured, in our plane-wave PAW DFT code. Each is under its method's name: the screened hybrid HSE06; DD-r²SCAN, which is r²SCAN with a share of 1/ε∞ = 0.081 of unscreened exact exchange; the middle-range hybrid HISS; or plain r²SCAN, whose gap is too narrow. The cell has 216 sites, on r²SCAN's lattice, with a shifted 2×2×2 k-mesh and smooth cutoffs centred on 510 eV (HSE06 and HISS) and 540 eV (DD-r²SCAN and r²SCAN). The defect's runs and the band edges take large frozen cores for Ge. Each charge's start came from a search of many sites, shapes and spins in r²SCAN and HSE06, on an earlier build. HSE06 relaxed those starts. To find two states that a downhill path joins, one charge's structure is then given the other charge and relaxed. Each method relaxed both states at those spins, and followed each along the line through the minima, with closed shells kept unpolarised. Lower electronic states were searched for at both minima's structures, and not at the other points. The points take a looser SCF tolerance than the default, which moved a test's energy by under 0.2 meV. Where the carrier leaves its orbital on the defect, the difference of the two curves is extended as a straight line. Levels have Kumagai and Oba's correction (Phys. Rev. B 89, 195205), and count from that method's own band edges. Cross-sections follow Alkauskas, Yan and Van de Walle (Phys. Rev. B 90, 075202), on each method's anharmonic curves. All take HSE06's electron–phonon coupling with the bands within 26 meV of the edge, uncorrected for the cell's charge, and a point charge's Sommerfeld factor at HSE06's harmonic mean mass. That analysis is by our own code. There is no spin–orbit coupling, dispersion term, vibrational entropy or narrowing of the gap by vibrations.", "lab_check": {"result": "This kind missed most of the marks that were set before it was compared with measurements. Only its levels passed. The figures are HSE06's, mostly for Si, Ge and GaN, and no gate oxide or silicon nitride was checked.", "levels": "Passed in HSE06 and DD-r²SCAN, and missed in the other two. 55 of 57 were found, and missed by 0.13 eV on average (10% of the gap), and by up to 0.67. DD-r²SCAN's missed by 0.13, HISS's by 0.18 and r²SCAN's by 0.28. Differences within a host missed by 0.14 eV, which is 90% of their mean size, though those over 0.2 eV had the right sign in 93% of pairs. The only three in oxides (Ga₂O₃ and ZnO) were all about 0.4 eV too shallow (34 to 71% of their depth). HSE06's gaps of GaN and AlN are 8% too narrow, and the other hybrids' 5 to 16% too wide. Oxides' gaps may be further off.", "relaxation_energies": "Missed. 20 were too large by 0.17 eV on average (53% of the measured mean), as an offset and not a factor, and the other hybrids' were larger still. In GaN about 0.07 eV of that comes from how the measured ones are defined. Changes within a host were good to 28%, and those over 0.1 eV had the right sign in 96% of pairs. Ten phonon energies were 37% too low, largely as they leave out the ions beyond the cell.", "light": "Missed. All 16 energies were too low, by 0.45 eV on average (17%; DD-r²SCAN's missed by 12% and HISS's by 11%) and by up to 1.3 in ZnO, though changes over 0.2 eV within a host all had the right sign. Ten widths in GaN were within 11% on average, but their order was unreliable.", "cross_sections": "Missed badly. 30 of 44 got a value. The 16 that release under three times their relaxation energy were off by a median factor of 10, and by up to 10⁵. The other 14 were off by a median factor of about 6,000, and by up to 10¹⁰ or more, nearly all too low, as were all 7 at attractive centres.", "barriers": "Missed. The cross-sections' own had a value for only 11, which missed by 0.02 eV on average, or as much as their size. Of the 16 classical barriers on the curves, 8 were under 0.1 eV, and the rest were 0.12 to 2.3 eV. So a high barrier or a small cross-section here doesn't show that the real capture is slow."}, "known_error": "A random sample, of 69 levels of 25 defects, was repeated in HSE06 in a cell about twice as large, at one k-point. In gaps over 2 eV the levels moved by 0.3% of the gap on average, the relaxation energies by 1.5% of their mean and the barriers by 5% of theirs. In narrower gaps those were 1.3%, 7% and 27%, the last mostly in a few cases. Cross-sections typically moved under twofold, but at worst by over 10⁵ (in Ge). By the later, fuller set of those repeats, about one in nine distances between the minima, and one in seven Huang–Rhys factors, moved by 10% or more. Searching 26 crossings in all coordinates changed their barriers by about 20% of their mean, and lowered 5 by over 0.1 eV. In a small cell, VASP's HSE06 repeated 172 sums of the two relaxation energies to 0.3% of their mean in the wider gaps, and to 0.5% in the narrower. In one more it ended in another electronic state, and was 55% higher. A barrier that rests on an extended curve is rough. Searching 61 defects again, with three times the random moves, found a lower state at 7 of their 183 stable charges (4%).", "definitions": "Q is the mass-weighted distance along the straight line from the higher charge's minimum (x = 0) to the lower's (x = 1). A charge's relaxation energy is its energy at the other's structure above its own minimum. Its phonon energy is from the cell's curvature along Q about that minimum, and its Huang–Rhys factor counts the phonons in its relaxation. A barrier on the curves is the least classical energy at which the two states meet, with the carrier at its band's edge. Tunnelling or a crossing off the line can make a real activation energy far lower, and a repulsive centre's field adds to it. Marcus's is (released − λ)²/4λ, for the mean relaxation energy λ, where the two are within twofold. A capture is inverted if it releases more than the final charge's relaxation energy. Light's energies are vertical ones, between the level and that band's edge. They're given where they lie in the gap and both charges keep the carrier on the defect, and don't show that it glows. A width is at half height, for a Gaussian. It takes one vibration along the line for all those in the cell, and so is narrower than they would give wherever soft and stiff ones both take part. A cross-section is for direct capture by many phonons alone, into one final structure, and is the coefficient over √(3kT/m), with the density-of-states mass. It leaves out capture through excited or hydrogen-like states, other vibrations, Auger capture and light, so a real one can be far larger. The carrier is taken to be in its band, though many oxides trap holes by themselves. A host's atom between the sites, with an empty site beside it, has sometimes just swung aside by about 1 Å, with its bonds whole. A small v is a vacancy.", "notes_with_values_in_HSE06_unless_they_name_another_method": ["Some of these results are doubtful; see the notes after them."], "band_gap_eV": {"HSE06": 1.09, "DD-r²SCAN": 1.1, "HISS": 1.35, "r²SCAN": 0.77}, "level_above_valence_band_eV": {"HSE06": 0.82, "DD-r²SCAN": 0.83, "HISS": 1.06, "r²SCAN": 0.65}, "distance_between_the_minima_u½Å": {"HSE06": 2.48, "DD-r²SCAN": 2.38, "HISS": 2.41, "r²SCAN": 2.27}, "longest_move_of_an_atom_Å": {"HSE06": 0.14, "DD-r²SCAN": 0.13, "HISS": 0.14, "r²SCAN": 0.13}, "states": [{"charge": -1, "net_spin_μB": 1, "structure_in_HSE06": "One Si lies 0.77 Å from a 4-fold site of Ge, with 1 O at 1.65 Å, 2 Si at 2.37 Å and 1 Ge at 2.70 Å. One O lies between the sites, with 2 Si at 1.65 Å. A 4-fold site of Si is empty, 2.04 Å from the Si and 2.30 Å from the O. Those two atoms are 1.65 Å apart.", "relaxation_energy_eV": {"HSE06": 0.15, "DD-r²SCAN": 0.15, "HISS": 0.17, "r²SCAN": 0.12}, "phonon_energy_meV": {"HSE06": 14, "DD-r²SCAN": 15, "HISS": 16, "r²SCAN": 14}, "Huang_Rhys_factor": {"HSE06": 10.0, "DD-r²SCAN": 9.8, "HISS": 11.0, "r²SCAN": 8.6}}, {"charge": -2, "net_spin_μB": 0, "structure_in_HSE06": "One Si lies 0.78 Å from a 4-fold site of Ge, with 1 O at 1.64 Å, 2 Si at 2.38 Å and 1 Ge at 2.66 Å. One O lies between the sites, with 2 Si at 1.64 Å. A 4-fold site of Si is empty, 1.99 Å from the Si and 2.33 Å from the O. Those two atoms are 1.64 Å apart.", "relaxation_energy_eV": {"HSE06": 0.15, "DD-r²SCAN": 0.15, "HISS": 0.17, "r²SCAN": 0.13}, "phonon_energy_meV": {"HSE06": 15, "DD-r²SCAN": 15, "HISS": 16, "r²SCAN": 15}, "Huang_Rhys_factor": {"HSE06": 11.0, "DD-r²SCAN": 9.9, "HISS": 11.0, "r²SCAN": 8.9}}], "electron_capture": {"reaction": "v_Ge–O_i(-1) + e⁻ → v_Ge–O_i(-2)", "centre": "repulsive", "energy_released_eV": {"HSE06": 0.27, "DD-r²SCAN": 0.27, "HISS": 0.29, "r²SCAN": 0.12}, "barrier_on_the_curves_eV": {"HSE06": 0.02, "DD-r²SCAN": 0.03, "HISS": 0.03, "r²SCAN": 0.0}, "Marcus's_barrier_eV": {"HSE06": 0.02, "DD-r²SCAN": 0.03, "HISS": 0.02, "r²SCAN": 0.0}, "emitted_light_eV": {"HSE06": 0.12, "DD-r²SCAN": 0.12, "HISS": 0.13}, "absorbed_light_that_frees_the_carrier_eV": {"HSE06": 0.42, "DD-r²SCAN": 0.41, "HISS": 0.46, "r²SCAN": 0.25}, "direct_multiphonon_cross_section_at_300_K_cm²": {"HSE06": 1.7e-16, "DD-r²SCAN": 1.5e-16, "HISS": 1.4e-16, "r²SCAN": 1.7e-16}, "its_range_among_the_hybrids_in_decades": 0.1, "in_HSE06": {"coupling_eV_per_u½Å": 0.0087, "coupling_taken_at": "v_Ge–O_i(-2)", "Sommerfeld_factor_at_300_K": 0.045, "coefficient_at_300_K_cm³_per_s": 3.4e-09, "cross_section_cm²": {"150 K": 4.8e-17, "450 K": 2.5e-16}, "its_activation_energy_near_300_K_eV": 0.03}}, "hole_capture": {"reaction": "v_Ge–O_i(-2) + h⁺ → v_Ge–O_i(-1)", "centre": "attractive", "energy_released_eV": {"HSE06": 0.82, "DD-r²SCAN": 0.83, "HISS": 1.06, "r²SCAN": 0.65}, "barrier_rests_on_an_extended_curve_in": "HSE06, DD-r²SCAN, HISS and r²SCAN", "barrier_on_the_curves_eV": {"HSE06": "0.8 to 1.3, by where the extension begins", "DD-r²SCAN": "0.9 to 1.4, by where the extension begins", "HISS": 1.43, "r²SCAN": "0.6 to 1.4, by where the extension begins"}, "Marcus's_barrier_eV": {"HSE06": 0.74, "DD-r²SCAN": 0.8, "HISS": 1.17, "r²SCAN": 0.54}, "emitted_light_eV": {"HSE06": 0.67, "DD-r²SCAN": 0.68, "HISS": 0.89, "r²SCAN": 0.53}, "its_width_at_0_K_eV": {"HSE06": 0.11, "DD-r²SCAN": 0.11, "HISS": 0.12, "r²SCAN": 0.09}, "absorbed_light_that_frees_the_carrier_eV": {"HSE06": 0.98, "DD-r²SCAN": 0.98, "HISS": 1.22}, "doubts_on_the_cross_section": "An attractive centre often captures much faster through its hydrogen-like states.", "direct_multiphonon_cross_section_at_300_K_cm²": {"HISS": "under 1e-24"}, "in_HSE06": {"coupling_eV_per_u½Å": 0.017, "coupling_taken_at": "v_Ge–O_i(-1)", "Sommerfeld_factor_at_300_K": 11.0}}, "agreement_between_methods": {"the_level_lies": {"in the gap's upper half": "HSE06, DD-r²SCAN, HISS and r²SCAN"}, "the_electron's_capture_is": {"inverted": "HSE06, DD-r²SCAN and HISS", "not inverted": "r²SCAN"}, "the_hole's_capture_is": {"inverted": "HSE06, DD-r²SCAN, HISS and r²SCAN"}, "range_of_λ_among_the_hybrids_as_percent_of_its_mean": 14}, "atoms_in_HSE06": {"orbital_that_takes_the_carrier": "By Löwdin's projections at x = 0.5 and one k-point, which can make like atoms differ, it has 23% on Ge3 (mostly p), 23% on Ge2 (mostly p) and 5% on Si5 (mostly p), and 16% on the half of the atoms that is furthest from the defect.", "bonds_and_near_distances_that_change_most_Å_from_-1_to_-2": ["Si1–Ge1 2.697 → 2.656", "Si6–Ge5 2.423 → 2.393", "Ge2–Si5 2.451 → 2.420", "Si5–Ge4 2.423 → 2.393", "Si6–Ge3 2.450 → 2.420", "Ge5–Si7 2.414 → 2.394"], "columns": "atom | place at x = 0, in Å from the defect's middle | move to x = 1, in Å | moments at x = 0 and 1, in μB", "nearest_atoms": ["Si1 | -0.97 -0.04 -0.04 | 0.04 0.02 0.02 | 0.01 0.00", "O1 | 0.31 -0.78 -0.78 | -0.01 -0.02 -0.02 | 0.01 0.00", "Si2 | 0.84 -1.89 -1.89 | 0.01 -0.01 -0.01 | 0.00 0.00", "Ge1 | -0.81 1.86 1.86 | 0.04 -0.01 -0.01 | 0.02 0.00", "Ge2 | 1.97 2.02 -0.38 | -0.14 0.01 0.00 | 0.21 0.00", "Ge3 | 1.98 -0.38 2.03 | -0.14 0.00 0.01 | 0.21 0.00", "Si3 | -2.17 0.92 -1.84 | 0.03 0.01 0.01 | 0.00 0.00", "Si4 | -2.17 -1.84 0.92 | 0.03 0.01 0.01 | 0.00 0.00", "Si5 | 0.71 3.52 -1.85 | 0.04 0.05 -0.05 | 0.06 0.00", "Si6 | 0.71 -1.85 3.52 | 0.04 -0.05 0.05 | 0.06 0.00", "Ge4 | 2.03 4.95 -3.30 | 0.00 0.04 -0.04 | 0.03 0.00", "Ge5 | 2.03 -3.30 4.95 | 0.00 -0.04 0.04 | 0.03 0.00", "Si7 | 0.66 -4.70 6.36 | 0.00 -0.02 0.02 | 0.02 0.00"]}, "curves_in_HSE06": {"columns": "x | Q in u½Å | the cell's energy in eV above its own minimum, of v_Ge–O_i(-1) | of v_Ge–O_i(-2). Brackets mark a point that the curve leaves out, as one charge's electrons are changing their state there or before it, and a dash one that wasn't obtained.", "points": ["-4.23 | -10.46 | 2.412 | –", "-3.03 | -7.52 | 1.383 | (2.030)", "-1.97 | -4.88 | 0.596 | (1.245)", "-0.96 | -2.37 | 0.141 | 0.571", "0.00 | 0.00 | 0.000 | 0.154", "0.25 | 0.62 | 0.010 | 0.087", "0.50 | 1.24 | 0.038 | 0.039", "0.75 | 1.86 | 0.086 | 0.010", "1.00 | 2.48 | 0.151 | 0.000", "1.95 | 4.83 | 0.553 | 0.144", "2.93 | 7.26 | (1.164) | 0.607", "3.91 | 9.69 | (2.011) | 1.406", "4.94 | 12.23 | – | 2.602"]}, "host_crystal": {"primitive_cell_Å": ["2.7734 -2.7734 0.0000", "-2.7734 0.0000 -2.7734", "2.7734 2.7734 0.0000"], "supercell_matrix": [[3, 6, 3], [3, 0, 3], [3, 0, -3]], "nearest_image_Å": 16.6, "means_over_directions_in_HSE06": {"optical_permittivity": 12.37, "static_permittivity": 12.4}, "masses_of_one_band_and_valley_in_HSE06": {"electron": {"density_of_states": 0.33, "harmonic_mean": 0.26}, "hole": {"density_of_states": 0.46, "harmonic_mean": 0.16}}}, "notes_on_the_results": {"notes_with_values_in_HSE06_unless_they_name_another_method": ["The search for starts, in HSE06 or r²SCAN, met a state a little under its own lowest v_Ge–O_i(-2), at this charge or another, in which the host had rearranged further or another defect had formed. That state wasn't taken as a start.", "In r²SCAN the range of the hole's barrier includes an extension from a point at which two orbitals seem to mix, which tends to be too high."]}, "run_times": ["HSE06 relaxation and search for lower electronic states in our DFT code, 3 runs (216 atoms): 50 to 81 s each on one H100.", "HSE06 in our DFT code: both charges' relaxations, the points of both curves, and the searches for lower electronic states (216 atoms): 626 s on one H100.", "HSE06 relaxation of the perfect supercell, and band edges in the primitive cell, in our DFT code (216 atoms): 23 s on one H200.", "HSE06 electron–phonon couplings with the band edges in our DFT code (216 atoms): 631 s on one H100.", "DD-r²SCAN in our DFT code: both charges' relaxations, the points of both curves, and the searches for lower electronic states (216 atoms): 892 s on one H100.", "DD-r²SCAN relaxation of the perfect supercell, and band edges in the primitive cell, in our DFT code (216 atoms): 26 s on one H100.", "HISS in our DFT code: both charges' relaxations, the points of both curves, and the searches for lower electronic states (216 atoms): 724 s on one H100.", "HISS relaxation of the perfect supercell, and band edges in the primitive cell, in our DFT code (216 atoms): 33 s on one H100.", "r²SCAN in our DFT code: both charges' relaxations, the points of both curves, and the searches for lower electronic states (216 atoms): 5,287 s on 32 vCPUs (AMD EPYC 9755).", "r²SCAN relaxation of the perfect supercell, and band edges in the primitive cell, in our DFT code (216 atoms): 223 s on 32 vCPUs (Intel Xeon)."]}